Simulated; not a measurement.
{"formula": "BiSiSe3", "space_group": "R-3", "property": "point defect", "of": {"defect": "Cl on Se's site"}, "method": {"name": "r²SCAN+rVV10 supercell at one k-point, searched from several starting structures in PBEsol, corrected for its size, and set against HSE06's band edges", "program": "VASP 6.6.1, with our DFT code for the band edges and the permittivity, and pydefect 0.10.1 for the correction"}, "notes": ["Charges from +1 to −1 were calculated, in a supercell of 50 atoms whose images lie 10.4 Å apart. There, at one mean-value k-point, away from Γ, VASP relaxed ten defect structures with PBEsol, and then, with r²SCAN+rVV10, the best at each charge that the defect held. A relaxation stops, often at its first step in the second functional, once it is predicted to gain under 4 meV more in the first or 8 meV in the second, and that gain is counted. One that runs out of steps may have up to 50 meV left. The size correction (after Kumagai and Oba) uses a static permittivity of 7 to 29 by axis.", "Cl₂ is taken as no richer than at 1000 K and 1 bar, and all else is at 0 K.", "Only the nearest neighbours are listed, so longer bonds may be left out.", "The remaining notes are on the crystal's structure and ground state.", "The ground state's two gaps alone don't show whether spin–orbit coupling has inverted the bands.", "Without spin–orbit coupling, the gap in r²SCAN+rVV10 of a compound of Pb, Bi or Po can be far wider than the real one, as it is in PbTe and Bi₂Te₃.", "With spin–orbit coupling a gap in r²SCAN+rVV10 is usually too narrow, unless the bands are inverted, so it needn't be nearer the real one than the gap without."], "caution": "Some of these results are doubtful; see the notes after them.", "structure": {"cell": {"a": 6.797, "c": 20.546}, "sites": [["Bi", "6c", 0, 0, 0.1671], ["Si", "6c", 0, 0, 0.4442], ["Se", "18f", 0.0018, 0.3207, 0.5908]], "relaxed_in": "r²SCAN+rVV10", "starting_structure": "a guess, made by putting other elements into another crystal's structure, and relaxing or resizing it with learned potentials"}, "values": {"host_band_gap_eV": 1.3, "stable_charges": [1, -1], "transition_levels": [{"charges": "+1/-1", "above_valence_band_eV": 0.74, "below_conduction_band_eV": 0.56}], "formation_energy_with_fermi_level_at_valence_band_top_eV": {"+1": 0.16, "-1": 1.64}, "formation_energy_with_fermi_level_in_mid_gap_eV": 0.81, "growth_for_these_energies": {"favours_the_defect": "most", "chemical_potentials_from_elements_at_0_K_eV": {"Cl": -1.88, "Se": -0.8}, "in_equilibrium_with": ["elemental Bi", "elemental Si", "solid SiCl₄ from the Materials Project"]}}, "ground_state": {"method": "r²SCAN+rVV10", "program": "our DFT code", "energy_above_hull_meV_per_atom": 0, "magnetic_order": "none"}, "notes_on_the_results": {"notes": ["Aligned by the mean electrostatic potential, HSE06's valence-band top lies 0.16 eV below r²SCAN+rVV10's, and its conduction-band bottom 0.10 eV above r²SCAN+rVV10's, whose gap is 1.04 eV with the supercell's settings. These values leave out spin–orbit coupling, which narrows the ground state's gap by 0.52 eV. Unless it is said below, a deep level stays put while those edges move, so its depth changes by that edge's shift.", "The level (+1/−1) takes more than one electron at once (negative U), and there the charge 0 lies 0.10 eV higher with its electron self-trapped (and its self-interaction taken out).", "At a charge of +1, it has 1 Si at 2.13 Å, where Se had 1 Si at 2.29 Å, and lies 0.3 Å off the site. At a charge of −1, it has 1 Si at 2.08 Å, where Se had 1 Si at 2.29 Å, and lies 0.8 Å off the site.", "The following capture's numbers are only for information, and aren't settled, since one of its two states is never stable. At a charge of 0 the defect can capture a hole from the valence-band top, which frees 0.84 eV. The atoms then move, by 7.6 amu^½ Å in mass-weighted distance, and give 0.61 eV to phonons, so the emission peaks at 0.23 eV. Of that relaxation, 0.08 eV is the correction for the cell's size, mostly for the ions' polarisation beyond it. The motion and its forces are only those within the cell. By the forces that set off that motion, the phonons' mean energy is 15 meV, and so the Huang–Rhys factor is 42. That makes the band 0.22 eV wide at half its height in the cold, and 0.43 eV at 300 K. The two states' parabolas cross 0.02 eV up, which is the classical barrier to capture without light. Any error in HSE06's gap passes into these energies. This capture is at the level (+1/0), 0.84 eV above the valence-band top and 0.46 eV below the conduction-band bottom. That isn't among the levels above, since the state at a charge of 0 misses being stable by 0.10 eV where it comes nearest. In that state the electron traps itself. It is shared by two Bi, which close from 4.06 to 3.52 Å and hold 27% and 20% of its orbital.", "With the Fermi level at the valence-band top, the formation energy is 1.00 eV at a charge of 0. By these runs that charge is never stable."], "on_the_method": {"known_error": "Twenty donors' levels were 0.15 eV from measured ones on average, but the seven deeper than 0.1 eV were 0.4 off and the worst 1.4; formation energies were 0.5 eV off for Schottky and Frenkel pairs, nearly all in halides, and a like calculation of neutral oxygen vacancies was 0.8 eV off."}}, "run_times": {"this_property": ["Our DFT code, r²SCAN single point, 2 runs (10 atoms): 10 s (50 k-points) and 22 s (196 k-points) on 4 vCPUs (Intel Xeon).", "Our DFT code, r²SCAN single point with band energies, 2 runs (10 atoms, 50 k-points): 9 s (bands at 3 k-points) and 19 s (bands at 36 k-points) on 4 vCPUs.", "Our DFT code, HSE06 single point with band energies (10 atoms, 4×4×4 k-mesh, bands at 1 k-point): 2.0 min on 16 vCPUs (Intel Xeon).", "Our DFT code, r²SCAN single point with band energies (10 atoms, 81 k-points, bands at 4 k-points): 10 s on 4 vCPUs (Intel Xeon).", "Our DFT code, r²SCAN DFPT Γ-point phonons, permittivity and Born charges with their ground state (10 atoms, 98 k-points, further k-points of its own for the field's response): 97 s on 16 vCPUs (Intel Xeon).", "pydefect, finite-size charge corrections, 26 runs: 2 to 4 s each on 4 vCPUs, summing to 73 s.", "Its runs, timed or not, include those on the perfect crystal, and any on an element, but not those behind its hull of competing phases."]}}